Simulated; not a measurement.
{"formula": "Ni2RuZnN", "space_group": "P4/mmm", "property": "Mössbauer parameters", "of": {"nucleus": "99Ru"}, "method": {"name": "r²SCAN", "program": "dft", "known_error": "In our tests its isomer shifts missed 11 measured ones by 0.06 mm/s on average, of a range of 1.9."}, "notes": ["The parameters are for atoms at rest. Velocities are for the γ ray of 89.4 keV. The coupling is eQVzz, for the excited level's tabulated quadrupole moment Q of +231 mb (Stone, IAEA, INDC(NDS)-0833, 2021).", "The hyperfine field rests on the calculated magnetic order, leaves out its orbital and dipolar parts, which can be as large, and isn't given as a value. In our tests on two oxides, with parallel spins, it was 0.9 and 2.9 times the measured one.", "The isomer shift is against Ru metal, from the density at the nucleus by a straight line that is fitted to the measured shifts of 11 sites. Four of those are complex ions, which we calculated in salts of our own choice. We haven't compared this nucleus's calculated couplings with measured ones.", "The gradients are those of the magnetic state, whose order, uneven filling of the orbitals or slight distortion can give a site a gradient or an asymmetry that the structure's symmetry forbids."], "caution": "The crystal's structure or ground state is in some doubt; see the notes after the results.", "values": {"sites": {"Ru": {"isomer_shift_mm_per_s": -0.5, "quadrupole_coupling_mm_per_s": 0.05, "Vzz_1e21_V_per_m2": 0.7, "asymmetry": 0, "Vzz_axis": "along c (towards a neighbouring N)", "contact_hyperfine_field_T": null}}}, "structure": {"cell": {"a": 3.772, "c": 3.91}, "sites": [["Ni", "2e", 0, 0.5, 0.5], ["Ru", "1a", 0, 0, 0], ["Zn", "1c", 0.5, 0.5, 0], ["N", "1b", 0, 0, 0.5]], "relaxed_in": "r²SCAN", "starting_structure": "a calculated one from the Alexandria database"}, "ground_state": {"method": "r²SCAN", "program": "dft", "energy_above_hull_meV_per_atom": 60, "magnetic_order": "ferromagnetic", "kind_of_order_is_decided_in_this_method": false}, "notes_on_the_results": {"notes": ["At Ru the calculation gives a contact hyperfine field of −4.7 T, counted as positive along the crystal's net spin moment.", "By Löwdin's projections, Ru's d orbitals hold 7.46 electrons, and dxy + dx²−y² − (dxz + dyz)/2 − dz² is +0.89, with z along the axis of Vzz. These counts move charge from anions to cations, so they compare only between sites with like neighbours, and to about 0.03 electron. A positive imbalance makes Vzz more positive, but uneven p orbitals, which aren't counted, often outweigh it.", "The remaining notes are on the crystal's structure and ground state.", "The magnetic order is undecided, since the lowest states are too close to rank with confidence. DFT often gives a metal weak moments that the real one lacks, so this one's may not be real."]}, "run_times": {"this_property": ["r²SCAN single point with electric field gradients (5 atoms, 6,750 k-points, spin-polarised): 29 s on 16 vCPUs (AMD EPYC).", "r²SCAN single point with electric field gradients (5 atoms, 3,168 k-points, spin-polarised): 79 s on 4 vCPUs (Intel Xeon).", "r²SCAN single point (5 atoms, 1,458 k-points, spin-polarised): 95 s on 4 vCPUs (Intel Xeon).", "Together these used 19 vCPU-minutes."]}}